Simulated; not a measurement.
{"formula": "Ca5Ga6", "space_group": "Cmmm", "property": "relaxed structure and formation energy", "method": {"name": "r²SCAN", "program": "dft", "known_error": "On alloys and other crystals with few anions or none in our tests, it missed measured formation enthalpies by 0.05 eV per atom and volumes by 1.5% on average. Its competing phases and elements may have used any of our builds. Put on one zero, their energies agreed within 0.13 meV per atom in nine of ten, but about one magnetic run in fifty ended in another state."}, "notes": ["A learned potential took the relaxation's first steps, and DFT finished it. No distortion of lower symmetry was looked for, except any that an order of spins or orbitals brings, so the crystal may be unstable against one.", "The hull is built from a list of measured and predicted phases of these elements, in the same method. Most of those were relaxed by a learned potential and then loosely by DFT, which in a few left the potential's cell as it was.", "The states at the Fermi level are averaged over about 0.1 eV.", "A label such as Ca1 counts that element's sites, in the structure's order.", "The formation energy is relative to fcc Ca and α-Ga."], "values": {"formation_energy_eV_per_atom": -0.546, "energy_above_hull_meV_per_atom": 8, "cohesive_energy_eV_per_atom": 3.04, "band_gap_eV": 0.0, "states_at_fermi_level_per_eV_per_atom": 0.57, "unenhanced_sommerfeld_coefficient_mJ_per_K2_per_mol_of_atoms": 1.34, "density_g_per_cm3": 3.69, "volume_Å3_per_atom": 25.32, "magnetic_order": "none", "dimensions_of_bonding": 3, "is_polar": false, "nearest_neighbours_Å": {"Ga–Ga": 2.46, "Ca–Ga": 3.12}, "neighbours": {"Ca1": "12 Ga (8 at 3.29 and 4 at 3.37 Å)", "Ca2": "7 Ga (2 at 3.12, 4 at 3.18 and 1 at 3.29 Å) and 4 Ca at 3.89 Å", "Ca3": "7 Ga (6 at 3.18 and 1 at 3.30 Å) and 6 Ca (2 at 3.84 and 4 at 3.89 Å)", "Ga1": "2 Ga at 2.57 Å (112° apart) and 7 Ca (6 at 3.18 and 1 at 3.29 Å)", "Ga2": "2 Ga at 2.52 Å (116° apart) and 7 Ca (4 at 3.18, 1 at 3.30 and 2 at 3.37 Å)", "Ga3": "3 Ga (1 at 2.46 and 2 at 2.52 Å) and 6 Ca (2 at 3.12 and 4 at 3.29 Å)"}, "lowest_mixture_of_other_formulas": [{"formula": "CaGa", "space_group": "Cmcm", "share_of_atoms": 0.636, "formation_energy_eV_per_atom": -0.534, "structure_is_from": "the Materials Project"}, {"formula": "Ca3Ga5", "space_group": "Cmcm", "share_of_atoms": 0.364, "formation_energy_eV_per_atom": -0.588, "structure_is_from": "the Materials Project"}], "energy_above_that_mixture_meV_per_atom": 8}, "structure": {"cell": {"a": 4.273, "b": 29.808, "c": 4.373}, "sites": [["Ca", "2a", 0, 0, 0], ["Ca", "4i", 0, 0.3843, 0], ["Ca", "4j", 0, 0.1965, 0.5], ["Ga", "4i", 0, 0.2741, 0], ["Ga", "4j", 0, 0.0859, 0.5], ["Ga", "4j", 0, 0.4588, 0.5]], "relaxed_in": "r²SCAN", "before_relaxation": {"source": "a calculated one from the Alexandria database", "space_group": "Cmmm", "cell": {"a": 4.373, "b": 30.605, "c": 4.159}, "sites": [["Ca", "2a", 0, 0, 0], ["Ca", "4i", 0, 0.3823, 0], ["Ca", "4j", 0, 0.1958, 0.5], ["Ga", "4i", 0, 0.2753, 0], ["Ga", "4j", 0, 0.0867, 0.5], ["Ga", "4j", 0, 0.4589, 0.5]]}}, "notes_on_the_results": {"notes": ["Learned potentials relaxed some other structures of this formula and put them higher, and DFT didn't calculate them. The nearest is in space group P6_3/mcm, and is estimated to lie about 65 meV per atom higher.", "The relaxed crystal is itself among the listed phases, one from Alexandria.", "No lower state came from starting with parallel or opposed spins."]}, "run_times": {"relaxation_and_ground_state": ["The learned potential PET-MAD, first guess at the structure, which DFT may not use (11 atoms): 14 s on 4 vCPUs (AMD EPYC).", "r²SCAN single point, 11 runs (11 atoms): from 14 s (128 k-points, light settings) to 44 s (128 k-points, spin-polarised, light settings) on 4 vCPUs (AMD EPYC), summing to 5.0 min.", "r²SCAN single point, 2 runs (22 atoms, spin-polarised, light settings): 17 s (64 k-points) and 34 s (80 k-points) on 16 vCPUs (AMD EPYC).", "r²SCAN relaxation, 2 runs (11 atoms, 12 steps): 21 s (140 k-points) and 40 s (324 k-points) on 16 vCPUs (AMD EPYC).", "r²SCAN single point with band energies (11 atoms, 243 k-points, bands at 166 k-points): 12 s on 16 vCPUs (AMD EPYC).", "Together these used 54 vCPU-minutes."]}}